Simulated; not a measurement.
{"formula": "K2PdAs2", "space_group": "Cmcm", "property": "surface energy and band edges", "of": {"face": "(0 1 0)", "termination": "K, with 2 As at 1.31 Å beneath it as cut"}, "method": {"name": "r²SCAN+rVV10 on a slab, with HSE06 for the band edges that are marked so", "program": "dft", "known_error": "In our tests on ten faces, ionisation energies were on average 0.4 eV off in HSE06 and 0.8 in r²SCAN, and up to 1.1 and 1.7 too low (MgO), and seven faces' affinities 0.3 and 0.4 eV off on average, and up to 0.9 and 1.2; the surface energy is untested."}, "notes": ["The cut breaks 10.4 K–As (3.30 Å) bonds per nm², for the two new faces together.", "The slab is bare and stoichiometric. A learned potential (PET-OMat) chose its cut and starting positions, from which r²SCAN+rVV10 relaxed it, with its middle held. A reconstruction may have been missed."], "caution": "The crystal's structure or ground state is in some doubt; see the notes after the results.", "structure": {"cell": {"a": 6.437, "b": 14.308, "c": 5.954}, "sites": [["K", "4c", 0, 0.2046, 0.25], ["K", "4c", 0, 0.5821, 0.25], ["Pd", "4a", 0, 0, 0], ["As", "8g", 0.1871, 0.8869, 0.25]], "relaxed_in": "r²SCAN+rVV10", "starting_structure": "a calculated one from the Materials Project", "slab": {"atoms": 30, "thickness_A": 21.5, "surface_cell": {"a": 5.95, "b": 6.44, "gamma": 90.0}}}, "values": {"surface_energy_J_per_m2": 0.35, "ionisation_energy_eV": 1.95, "electron_affinity_eV": 1.11, "ionisation_energy_hse06_eV": 2.41, "electron_affinity_hse06_eV": 0.88, "gap_at_face_eV": 0.84, "tensile_surface_stress_averaged_over_directions_N_per_m": 0.3, "outer_atoms_move_out_from_slab_middle_A": {"K": -0.05}}, "ground_state": {"method": "r²SCAN+rVV10", "program": "dft", "energy_above_hull_meV_per_atom": 0, "magnetic_order": "none"}, "notes_on_the_results": {"notes": ["The remaining notes are on the crystal's structure and ground state.", "At its size, the gap in r²SCAN+rVV10 is typically 20 to 40% too narrow, by our tests, and can be under half the real one."]}, "run_times": {"this_property": ["The learned potential PET-OMat, first guess at the structure, which DFT may not use (10 atoms): 15 s on 4 vCPUs (AMD EPYC).", "The learned potential PET-OMat, screening and relaxations of candidate slabs, 4 runs (at most 128 atoms): from 54 s (1 face) to 4.5 min (13 faces) on 16 vCPUs (AMD EPYC), summing to 8.9 min.", "r²SCAN+rVV10 relaxation in a fixed cell, 3 runs (cell with vacuum): from 54 s (20 atoms, 16 k-points, 4 steps) to 3.3 min (40 atoms, 8 k-points, 6 steps) on 4 vCPUs (Intel Xeon), summing to 6.7 min.", "r²SCAN+rVV10 relaxation in a fixed cell, 3 runs (cell with vacuum): from 24 s (30 atoms, 16 k-points, 2 steps) to 2.2 min (60 atoms, 21 k-points, 7 steps) on 16 vCPUs (Intel Xeon), summing to 3.5 min.", "r²SCAN+rVV10 relaxation in a fixed cell (40 atoms, 21 k-points, cell with vacuum, 2 steps): 4 s on one H100 GPU.", "r²SCAN+rVV10 single point, 9 runs: from 8 s (10 atoms, 135 k-points) to 2.9 min (10 atoms, 850 k-points) on 4 vCPUs, summing to 8.6 min.", "r²SCAN+rVV10 single point, 7 runs (cell with vacuum): from 16 s (30 atoms, 9 k-points) to 3.2 min (50 atoms, 50 k-points) on 16 vCPUs, summing to 7.9 min.", "r²SCAN+rVV10 single point with band energies, 3 runs (cell with vacuum): from 63 s (30 atoms, 25 k-points, bands at 22 k-points) to 1.7 min (60 atoms, 40 k-points, bands at 18 k-points) on 16 vCPUs, summing to 4.5 min.", "r²SCAN+rVV10 single point with band energies, 2 runs (10 atoms, bands at 1 k-point): 6 s (75 k-points) and 7 s (90 k-points) on 4 vCPUs (AMD EPYC).", "HSE06 single point with band energies (10 atoms, 75 k-points, bands at 5 k-points): 24 s on 16 vCPUs (Intel Xeon).", "HSE06 single point, 3 runs (cell with vacuum): from 36 s (20 atoms, 9 k-points) to 6.2 min (40 atoms, 8 k-points) on 16 vCPUs (Intel Xeon), summing to 8.6 min.", "Together these used 10 vCPU-hours and 4 s of an H100.", "These runs were for 4 cuts of its faces together."]}}